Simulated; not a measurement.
{"material": "Ag(111) on MoN(10−10) (δ-MoN structure)", "family": "metal films on conducting carbides and nitrides", "design": {"metal": "Ag(111)", "substrate": "MoN(10-10)"}, "interface": "Ag(111) on MoN(10−10) (δ-MoN structure)", "metal_structure": "fcc", "model": "A clean film on a clean face, at 0 K. It is strained to a common cell with at least six of its atoms to a layer, and never to a smaller one or a multiple of that, even where the two lattices match, so it usually meets the face at many different sites. The work of adhesion is the work to part them, or twice the metal's surface energy if that is less. The contact angle follows from it by the Young–Dupré equation.", "method": "r²SCAN+rVV10 with PAW at 450 eV, in the DFT code. The learned potential PET-MAD searched for the face's reconstruction and the film's placing, and DFT relaxed the lowest that it found, with the ceramic's lower half held and the film's outer layers rigid. There is no dipole correction. Each material's crystal and surface energy, and an insulator's band edges, were calculated once beforehand, and aren't among this design's timed runs.", "check_against_measurements": {"summary": "The work of adhesion was compared with published wetting, mostly read at second hand (Samsonov 1980, Xiao 1996, Nicholas 1998, Frage 2002, and others). Nearly all is of liquid drops, whose works were divided by 0.78, the median ratio of the liquids' measured tensions to the calculated surface energies. Only six pairs on these crystals were scored, too few for a verdict. Changes between Ag, Cu, Co and Ni on TiN were 0.89 J/m² off, against 1.68 for predicting none. The one change of substrate was 2.7 J/m² off, against a single doubtful angle for Co on ZrN, so the least change is supported only for a change of metal. On TiN and TiC, Ag, Cu, Co and Sn came out 0.5 to 1.2 J/m² too high. Pairs that reacted in the laboratory or were disputed were left out, though some are allowed here, such as Co on TiC. The angle was not scored, and the height is unchecked. Those six are all on the rock salt structure. Two that were found later, Cu on Mo₂C and Ag on Ti₂SnC, were missed by 0.1 and 0.2 J/m². The second was calculated to wet fully, so its value is just twice silver's surface energy. The other structures are unchecked, as are films of Sb, Bi and compounds.", "properties": {"work of adhesion": {"bar": "missed, with an error in a change of 1.30 J/m² where at most 0.45 was allowed, on 4 independent changes where 8 were needed", "least_change_taken_as_resolved": "1.5 J/m²"}}}, "work_of_adhesion_J_per_m2": 1.49, "work_to_part_J_per_m2": 1.49, "work_to_part_before_sides_relax_J_per_m2": 1.57, "work_to_part_by_PET_MAD_J_per_m2": 0.9, "given_back_as_sides_relax_J_per_m2": {"film": 0.02, "ceramic": 0.06}, "contact_angle_degrees": 78, "metal_surface_energy_J_per_m2": 1.24, "ceramic_surface_energy_mean_of_both_faces_J_per_m2": 2.47, "first_layer_above_highest_ceramic_atom_angstrom": 2.04, "first_layer_to_nearest_ceramic_atom": {"Ag–N": {"least_angstrom": 2.21, "mean_angstrom": 2.53, "film_atoms": 14, "film_atoms_near_the_least": 9, "near_means_within_angstrom": 0.35}, "Ag–Mo": {"least_angstrom": 2.99, "mean_angstrom": 3.11, "film_atoms": 14, "film_atoms_near_the_least": 13, "near_means_within_angstrom": 0.35}}, "in_the_top_angstrom_of_a_cell_of_the_bare_face": "3 N and 4 Mo", "area_angstrom2": 96.7, "film_principal_strains": [0.0211, -0.0597], "angle_as_laid_between_film_shortest_in_plane_bond_and_face_shortest_repeat_degrees": 0.0, "k_mesh": [5, 2, 1], "crystals": ["MoN is indexed in P63mc, with a = 5.723 Å, c = 5.630 Å, as DFT relaxed it. It started from the Crystallography Open Database's entry 1532798, which PET-MAD relaxed first."], "structure_relaxed_by_PET_MAD": {"cell_angstrom": [[0.0, 5.63, 0.0], [-17.17, 0.0, 0.0], [0.0, 0.0, 29.063]], "elements": ["N", "N", "N", "N", "N", "N", "Mo", "Mo", "Mo", "Mo", "Mo", "Mo", "Mo", "Mo", "Mo", "Mo", "Mo", "Mo", "N", "N", "N", "N", "N", "N", "N", "N", "N", "N", "N", "N", "Mo", "Mo", "Mo", "Mo", "Mo", "Mo", "Mo", "Mo", "Mo", "Mo", "Mo", "Mo", "N", "N", "N", "N", "N", "N", "N", "N", "N", "N", "N", "N", "Mo", "Mo", "Mo", "Mo", "Mo", "Mo", "Mo", "Mo", "Mo", "Mo", "Mo", "Mo", "N", "N", "N", "N", "N", "N", "N", "N", "N", "N", "N", "N", "Mo", "Mo", "Mo", "Mo", "Mo", "Mo", "Mo", "Mo", "Mo", "Mo", "Mo", "Mo", "N", "N", "N", "N", "N", "N", "Ag", "Ag", "Ag", "Ag", "Ag", "Ag", "Ag", "Ag", "Ag", "Ag", "Ag", "Ag", "Ag", "Ag", "Ag", "Ag", "Ag", "Ag", "Ag", "Ag", "Ag", "Ag", "Ag", "Ag", "Ag", "Ag", "Ag", "Ag", "Ag", "Ag", "Ag", "Ag", "Ag", "Ag", "Ag", "Ag", "Ag", "Ag", "Ag", "Ag", "Ag", "Ag", "Ag", "Ag", "Ag", "Ag", "Ag", "Ag", "Ag", "Ag", "Ag", "Ag", "Ag", "Ag", "Ag", "Ag"], "positions_angstrom": [[-4.288, 4.186, 5.59], [-10.011, 4.186, 5.59], [-15.734, 4.186, 5.59], [-1.424, 4.196, 5.5], [-7.148, 4.196, 5.5], [-12.871, 4.196, 5.5], [-2.812, 2.825, 6.243], [-8.536, 2.825, 6.243], [-14.259, 2.825, 6.243], [-0.028, 5.572, 6.238], [-5.752, 5.572, 6.238], [-11.475, 5.572, 6.238], [-0.038, 2.823, 6.262], [-5.762, 2.823, 6.262], [-11.485, 2.823, 6.262], [-2.816, 5.578, 6.24], [-8.539, 5.578, 6.24], [-14.262, 5.578, 6.24], [-1.422, 1.383, 5.604], [-7.145, 1.383, 5.604], [-12.868, 1.383, 5.604], [-4.288, 1.391, 6.772], [-10.011, 1.391, 6.772], [-15.735, 1.391, 6.772], [-0.004, 4.248, 7.83], [-5.728, 4.248, 7.83], [-11.451, 4.248, 7.83], [-2.849, 4.162, 7.829], [-8.572, 4.162, 7.829], [-14.296, 4.162, 7.829], [-4.236, 0.009, 8.526], [-9.959, 0.009, 8.526], [-15.682, 0.009, 8.526], [-1.493, 0.021, 8.553], [-7.216, 0.021, 8.553], [-12.94, 0.021, 8.553], [-4.334, 2.782, 8.55], [-10.057, 2.782, 8.55], [-15.781, 2.782, 8.55], [-1.375, 2.792, 8.59], [-7.099, 2.792, 8.59], [-12.822, 2.792, 8.59], [0.0, 1.276, 9.42], [-5.723, 1.276, 9.42], [-11.447, 1.276, 9.42], [-2.862, 1.454, 9.421], [-8.585, 1.454, 9.421], [-14.309, 1.454, 9.421], [-1.425, 4.189, 10.282], [-7.152, 4.188, 10.278], [-12.876, 4.187, 10.277], [-4.294, 4.254, 10.255], [-10.016, 4.255, 10.254], [-15.743, 4.252, 10.259], [-17.097, 2.811, 11.119], [-5.651, 2.812, 11.104], [-11.374, 2.809, 11.098], [-2.803, 5.609, 11.186], [-8.525, 5.61, 11.178], [-14.251, 5.61, 11.181], [-2.925, 2.835, 11.183], [-8.649, 2.834, 11.179], [-14.373, 2.835, 11.186], [-5.782, 5.567, 11.151], [-11.506, 5.565, 11.147], [-0.06, 5.567, 11.164], [-4.307, 1.363, 11.895], [-10.029, 1.36, 11.897], [-15.749, 1.364, 11.908], [-1.414, 1.438, 11.902], [-7.136, 1.442, 11.898], [-12.857, 1.441, 11.891], [-2.859, 4.225, 12.836], [-8.583, 4.226, 12.817], [-14.31, 4.227, 12.832], [-0.001, 4.229, 14.161], [-5.74, 4.229, 14.13], [-11.437, 4.231, 14.11], [-1.405, 0.026, 13.519], [-7.128, 0.029, 13.503], [-12.84, 0.025, 13.494], [-4.342, 0.017, 13.5], [-10.053, 0.021, 13.502], [-15.789, 0.014, 13.509], [-1.376, 2.814, 13.489], [-7.114, 2.809, 13.488], [-12.827, 2.809, 13.481], [-4.336, 2.809, 13.485], [-10.048, 2.803, 13.484], [-15.769, 2.804, 13.51], [-2.874, 1.434, 14.153], [-8.59, 1.428, 14.164], [-14.293, 1.416, 14.161], [0.0, 1.412, 14.267], [-5.728, 1.408, 14.255], [-11.442, 1.414, 14.244], [-3.749, 5.106, 16.384], [-3.734, 7.954, 16.414], [-6.205, 6.802, 16.468], [-8.678, 5.532, 16.31], [-6.248, 9.622, 16.371], [-8.699, 8.382, 16.314], [-11.186, 7.146, 16.47], [-13.654, 5.946, 16.4], [-11.16, 9.959, 16.372], [-13.647, 8.794, 16.362], [-16.068, 7.498, 16.456], [-1.356, 6.42, 16.473], [-16.034, 10.292, 16.371], [-1.365, 9.266, 16.387], [-2.181, 4.916, 18.822], [-2.179, 7.738, 18.827], [-4.625, 6.509, 18.805], [-7.092, 5.328, 18.772], [-4.644, 9.325, 18.781], [-7.101, 8.149, 18.774], [-9.533, 6.916, 18.761], [-11.989, 5.706, 18.79], [-9.545, 9.735, 18.74], [-11.992, 8.531, 18.791], [-14.438, 7.322, 18.804], [-16.885, 6.087, 18.804], [-14.449, 10.134, 18.796], [-16.897, 8.912, 18.798], [-0.568, 4.664, 21.21], [-0.568, 7.479, 21.21], [-3.021, 6.272, 21.21], [-5.474, 5.066, 21.21], [-3.021, 9.087, 21.21], [-5.474, 7.881, 21.21], [-7.927, 6.675, 21.21], [-10.38, 5.468, 21.21], [-7.927, 9.49, 21.21], [-10.38, 8.283, 21.21], [-12.833, 7.077, 21.21], [-15.286, 5.87, 21.21], [-12.833, 9.892, 21.21], [-15.286, 8.685, 21.21], [-3.839, 4.932, 23.562], [-3.839, 7.747, 23.562], [-6.292, 6.54, 23.562], [-8.745, 5.334, 23.562], [-6.292, 9.355, 23.562], [-8.745, 8.149, 23.562], [-11.198, 6.943, 23.562], [-13.651, 5.736, 23.562], [-11.198, 9.758, 23.562], [-13.651, 8.551, 23.562], [-16.104, 7.345, 23.562], [-1.386, 6.138, 23.562], [-16.104, 10.16, 23.562], [-1.386, 8.953, 23.562]]}, "structure_relaxed_by_DFT": {"cell_angstrom": [[0.0, 5.63, 0.0], [-17.17, 0.0, 0.0], [0.0, 0.0, 29.063]], "elements": ["N", "N", "N", "N", "N", "N", "Mo", "Mo", "Mo", "Mo", "Mo", "Mo", "Mo", "Mo", "Mo", "Mo", "Mo", "Mo", "N", "N", "N", "N", "N", "N", "N", "N", "N", "N", "N", "N", "Mo", "Mo", "Mo", "Mo", "Mo", "Mo", "Mo", "Mo", "Mo", "Mo", "Mo", "Mo", "N", "N", "N", "N", "N", "N", "N", "N", "N", "N", "N", "N", "Mo", "Mo", "Mo", "Mo", "Mo", "Mo", "Mo", "Mo", "Mo", "Mo", "Mo", "Mo", "N", "N", "N", "N", "N", "N", "N", "N", "N", "N", "N", "N", "Mo", "Mo", "Mo", "Mo", "Mo", "Mo", "Mo", "Mo", "Mo", "Mo", "Mo", "Mo", "N", "N", "N", "N", "N", "N", "Ag", "Ag", "Ag", "Ag", "Ag", "Ag", "Ag", "Ag", "Ag", "Ag", "Ag", "Ag", "Ag", "Ag", "Ag", "Ag", "Ag", "Ag", "Ag", "Ag", "Ag", "Ag", "Ag", "Ag", "Ag", "Ag", "Ag", "Ag", "Ag", "Ag", "Ag", "Ag", "Ag", "Ag", "Ag", "Ag", "Ag", "Ag", "Ag", "Ag", "Ag", "Ag", "Ag", "Ag", "Ag", "Ag", "Ag", "Ag", "Ag", "Ag", "Ag", "Ag", "Ag", "Ag", "Ag", "Ag"], "positions_angstrom": [[-4.288, 4.186, 5.59], [-10.011, 4.186, 5.59], [-15.734, 4.186, 5.59], [-1.424, 4.196, 5.5], [-7.148, 4.196, 5.5], [-12.871, 4.196, 5.5], [-2.812, 2.825, 6.243], [-8.536, 2.825, 6.243], [-14.259, 2.825, 6.243], [-0.028, 5.572, 6.238], [-5.752, 5.572, 6.238], [-11.475, 5.572, 6.238], [-0.038, 2.823, 6.262], [-5.762, 2.823, 6.262], [-11.485, 2.823, 6.262], [-2.816, 5.578, 6.24], [-8.539, 5.578, 6.24], [-14.262, 5.578, 6.24], [-1.422, 1.383, 5.604], [-7.145, 1.383, 5.604], [-12.868, 1.383, 5.604], [-4.288, 1.391, 6.772], [-10.011, 1.391, 6.772], [-15.735, 1.391, 6.772], [-0.004, 4.248, 7.83], [-5.728, 4.248, 7.83], [-11.451, 4.248, 7.83], [-2.849, 4.162, 7.829], [-8.572, 4.162, 7.829], [-14.296, 4.162, 7.829], [-4.236, 0.009, 8.526], [-9.959, 0.009, 8.526], [-15.682, 0.009, 8.526], [-1.493, 0.021, 8.553], [-7.216, 0.021, 8.553], [-12.94, 0.021, 8.553], [-4.334, 2.782, 8.55], [-10.057, 2.782, 8.55], [-15.781, 2.782, 8.55], [-1.375, 2.792, 8.59], [-7.099, 2.792, 8.59], [-12.822, 2.792, 8.59], [0.0, 1.276, 9.42], [-5.723, 1.276, 9.42], [-11.447, 1.276, 9.42], [-2.862, 1.454, 9.421], [-8.585, 1.454, 9.421], [-14.309, 1.454, 9.421], [-1.43, 4.215, 10.268], [-7.154, 4.211, 10.264], [-12.88, 4.21, 10.263], [-4.287, 4.23, 10.23], [-10.01, 4.23, 10.227], [-15.738, 4.229, 10.233], [-17.135, 2.794, 11.075], [-5.694, 2.791, 11.055], [-11.412, 2.791, 11.05], [-2.846, 5.602, 11.157], [-8.571, 5.6, 11.151], [-14.298, 5.601, 11.15], [-2.883, 2.823, 11.136], [-8.609, 2.822, 11.132], [-14.336, 2.821, 11.137], [-5.747, 5.572, 11.115], [-11.466, 5.572, 11.105], [-0.024, 5.573, 11.128], [-4.306, 1.39, 11.853], [-10.025, 1.387, 11.855], [-15.75, 1.392, 11.871], [-1.419, 1.403, 11.864], [-7.147, 1.405, 11.855], [-12.866, 1.407, 11.842], [-2.868, 4.224, 12.816], [-8.592, 4.224, 12.796], [-14.311, 4.227, 12.806], [-0.002, 4.229, 14.04], [-5.738, 4.227, 13.995], [-11.451, 4.229, 13.983], [-1.421, 0.023, 13.459], [-7.15, 0.03, 13.446], [-12.861, 0.026, 13.419], [-4.318, 0.027, 13.433], [-10.035, 0.025, 13.434], [-15.761, 0.021, 13.441], [-1.401, 2.809, 13.413], [-7.135, 2.804, 13.41], [-12.852, 2.801, 13.4], [-4.327, 2.813, 13.412], [-10.044, 2.806, 13.418], [-15.761, 2.811, 13.451], [-2.88, 1.452, 14.111], [-8.595, 1.443, 14.125], [-14.283, 1.423, 14.117], [-0.002, 1.414, 14.265], [-5.736, 1.406, 14.214], [-11.449, 1.414, 14.199], [-3.751, 5.072, 16.308], [-3.73, 7.921, 16.31], [-6.201, 6.774, 16.387], [-8.677, 5.509, 16.219], [-6.245, 9.598, 16.262], [-8.699, 8.359, 16.217], [-11.181, 7.123, 16.39], [-13.655, 5.918, 16.29], [-11.158, 9.936, 16.269], [-13.648, 8.765, 16.28], [-16.08, 7.474, 16.365], [-1.348, 6.36, 16.392], [-16.039, 10.259, 16.26], [-1.363, 9.22, 16.317], [-2.184, 4.901, 18.71], [-2.18, 7.722, 18.706], [-4.62, 6.492, 18.692], [-7.093, 5.31, 18.66], [-4.651, 9.305, 18.664], [-7.107, 8.133, 18.661], [-9.534, 6.899, 18.657], [-11.997, 5.688, 18.674], [-9.549, 9.718, 18.627], [-11.998, 8.518, 18.68], [-14.44, 7.305, 18.683], [-16.881, 6.065, 18.693], [-14.454, 10.121, 18.671], [-16.897, 8.896, 18.684], [-0.566, 4.674, 21.059], [-0.566, 7.489, 21.059], [-3.018, 6.283, 21.059], [-5.471, 5.076, 21.059], [-3.018, 9.098, 21.059], [-5.471, 7.891, 21.059], [-7.924, 6.685, 21.059], [-10.377, 5.479, 21.059], [-7.924, 9.5, 21.059], [-10.377, 8.294, 21.059], [-12.83, 7.087, 21.059], [-15.283, 5.881, 21.059], [-12.83, 9.902, 21.059], [-15.283, 8.696, 21.059], [-3.836, 4.942, 23.412], [-3.836, 7.757, 23.412], [-6.289, 6.551, 23.412], [-8.742, 5.344, 23.412], [-6.289, 9.366, 23.412], [-8.742, 8.159, 23.412], [-11.195, 6.953, 23.412], [-13.648, 5.747, 23.412], [-11.195, 9.768, 23.412], [-13.648, 8.562, 23.412], [-16.1, 7.355, 23.412], [-1.383, 6.149, 23.412], [-16.1, 10.17, 23.412], [-1.383, 8.964, 23.412]]}, "run_times": ["search of a film's placings with PET-MAD (152 atoms): 80 s on 16 vCPUs (AMD EPYC).", "r²SCAN+rVV10 relaxation of a slab, 5 runs (56 to 152 atoms): 96 to 1,673 s each on 16 vCPUs (AMD EPYC, Intel Xeon)."]}